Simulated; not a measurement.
{"formula": "BaTaS3", "space_group": "P6_3/mmc", "property": "surface energy and work function", "of": {"face": "(2 1 -3 0)", "termination": "half a plane of S, with S (out of BaS) at 0.38 Å, Ba (out of BaS) at 1.16 Å, half a plane of S at 1.54 Å and 2 Ta at 1.92 Å beneath it as cut"}, "method": {"name": "r²SCAN on a slab", "program": "dft", "known_error": "In our r²SCAN tests, work functions were 0.2 eV too low on average and up to 0.7 (37 faces of 16 crystals), and five elements' mean surface energies within 21% of measurement; compounds' are untested."}, "notes": ["The surface stress is rough: in our test on one face of a metal, it went from 0.8 to 1.9 N/m with the mesh and the thickness.", "The cut isn't flat, but goes round some atoms.", "The cut breaks 23.0 Ba–S (3.46 Å) bonds per nm², for the two new faces together.", "The slab is bare and stoichiometric. A learned potential (PET-OMat) chose its cut and starting positions, from which r²SCAN relaxed it. A reconstruction may have been missed, and no other thickness was tried.", "The values leave out spin–orbit coupling."], "caution": "Some of these results are doubtful; see the notes after them.", "values": {"surface_energy_J_per_m2": 0.34, "work_function_eV": 3.58, "tensile_surface_stress_averaged_over_directions_N_per_m": -0.1, "outer_atoms_move_out_from_slab_middle_A": {"S": -0.05}}, "structure": {"cell": {"a": 6.924, "c": 5.701}, "sites": [["Ba", "2c", "1/3", "2/3", 0.25], ["Ta", "2a", 0, 0, 0], ["S", "6h", 0.8305, 0.661, 0.25]], "relaxed_in": "r²SCAN", "starting_structure": "a measured one from the Crystallography Open Database", "slab": {"atoms": 50, "thickness_A": 11.3, "surface_cell": {"a": 5.7, "b": 18.32, "gamma": 90.0}}}, "ground_state": {"method": "r²SCAN", "program": "dft", "energy_above_hull_meV_per_atom": 14, "magnetic_order": "none"}, "notes_on_the_results": {"notes": ["The atoms of so soft a crystal can stay where the learned potential left them, with forces under the limit, so the outer atoms' moves are unsure."]}, "run_times": {"this_property": ["The learned potential PET-OMat, first guess at the structure, which DFT may not use (10 atoms): 8 s on 4 vCPUs (AMD EPYC).", "The learned potential PET-OMat, screening and relaxations of candidate slabs, 3 runs (at most 112 atoms): from 71 s (1 face) to 4.8 min (12 faces) on 16 vCPUs (AMD EPYC), summing to 7.6 min.", "r²SCAN relaxation in a fixed cell, 3 runs (cell with vacuum): from 42 s (30 atoms, 42 k-points, 6 steps) to 76 s (50 atoms, 14 k-points, 6 steps) on 16 vCPUs (AMD EPYC), summing to 2.7 min.", "r²SCAN single point, 3 runs (cell with vacuum): from 34 s (30 atoms, 50 k-points) to 69 s (50 atoms, 30 k-points) on 16 vCPUs (AMD EPYC), summing to 2.3 min.", "r²SCAN single point, 3 runs (10 atoms): from 54 s (870 k-points) to 1.8 min (950 k-points) on 4 vCPUs (AMD EPYC), summing to 3.7 min.", "Together these used 3.6 vCPU-hours.", "These runs were for 3 cuts of its faces together."]}}